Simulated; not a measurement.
{"formula": "C12H34Cl2N2O2", "space_group": "P-1", "property": "band gap", "method": {"name": "HSE06, without phonons or spin–orbit coupling, but for the values that name the coupling", "program": "dft", "known_error": "In our tests on crystals of molecules or rare-gas atoms, HSE06's gap was 2 to 4.6 eV narrower than our G₀W₀'s and 3.8 narrower than one measured band gap, though 0.3 above one edge of absorption."}, "notes": ["Coordinates of k are in the reciprocal axes of the conventional cell."], "values": {"band_gap_eV": 7.04, "gap_type": "indirect", "valence_top_at": "zone-boundary point k = (0, 0.5, −0.5)", "conduction_bottom_at": "Γ", "least_direct_gap_eV": 7.13, "least_direct_gap_at": "Γ", "band_gap_with_spin_orbit_eV": 7.03}, "structure": {"cell": {"a": 7.274, "b": 8.013, "c": 8.255, "alpha": 94.21, "beta": 115.19, "gamma": 98.99}, "sites": [["C", "2i", 0.0926, 0.4968, 0.0884], ["C", "2i", 0.1931, 0.3462, 0.075], ["C", "2i", 0.3295, 0.7616, 0.5503], ["C", "2i", 0.3731, 0.3489, 0.2572], ["C", "2i", 0.3697, 0.7118, 0.8489], ["C", "2i", 0.3969, 0.0507, 0.182], ["H", "2i", 0.043, 0.4893, 0.1964], ["H", "2i", 0.0659, 0.1087, 0.3772], ["H", "2i", 0.087, 0.0637, 0.7137], ["H", "2i", 0.0785, 0.2263, 0.0354], ["H", "2i", 0.2086, 0.6166, 0.1285], ["H", "2i", 0.2437, 0.3563, 0.9682], ["H", "2i", 0.2273, 0.8488, 0.546], ["H", "2i", 0.2402, 0.6309, 0.5004], ["H", "2i", 0.257, 0.7922, 0.8324], ["H", "2i", 0.2976, 0.0423, 0.0378], ["H", "2i", 0.2994, 0.0179, 0.25], ["H", "2i", 0.2922, 0.5784, 0.7938], ["H", "2i", 0.3177, 0.312, 0.356], ["H", "2i", 0.414, 0.7971, 0.4719], ["H", "2i", 0.4733, 0.4763, 0.308], ["H", "2i", 0.4802, 0.7238, 0.9909], ["H", "2i", 0.5081, 0.9675, 0.2063], ["O", "2i", 0.0164, 0.9634, 0.7411], ["N", "2i", 0.4843, 0.7696, 0.7426], ["Cl", "2i", 0.2581, 0.2616, 0.6415]], "relaxed_in": "r²SCAN+rVV10", "starting_structure": "a measured one from the Crystallography Open Database"}, "ground_state": {"method": "r²SCAN+rVV10", "program": "dft", "energy_above_hull_meV_per_atom": 93, "band_gap_eV": 6.08, "magnetic_order": "none"}, "notes_on_the_results": {"notes": ["The gap with spin–orbit coupling is HSE06's, less the 0.01 eV that the coupling takes from the gap in r²SCAN on this structure."]}, "run_times": {"this_property": ["HSE06 single point with band energies (52 atoms, 18 k-points, bands at 6 k-points): 17 s on 16 vCPUs (AMD EPYC).", "r²SCAN single point, 2 runs (52 atoms): 6 s (24 k-points) and 11 s (96 k-points) on 16 vCPUs (AMD EPYC).", "r²SCAN single point with band energies, 2 runs (52 atoms, 24 k-points): 13 s (bands at 116 k-points) and 15 s (bands at 37 k-points) on 16 vCPUs (AMD EPYC).", "r²SCAN+SOC single point with band energies (52 atoms, 24 k-points, with a search for the band edges over many further k-points): 20 s on 16 vCPUs (AMD EPYC).", "Together these used 22 vCPU-minutes.", "Of these, the runs added for a study of the band edges with spin–orbit coupling (methods run: r²SCAN, r²SCAN+SOC) used 17 vCPU-minutes.", "A calculation may also rest on runs that weren't added for it."]}}